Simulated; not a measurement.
{"formula": "Ba2CaSb2", "space_group": "P2_1/c", "property": "Mössbauer parameters", "of": {"nucleus": "121Sb"}, "method": {"name": "r²SCAN+rVV10", "program": "dft", "known_error": "In our tests its isomer shifts missed 16 measured ones by 0.5 mm/s on average, and its quadrupole couplings missed 83 measured ones of various elements, three of them Sb's, by 10% in the median."}, "notes": ["The parameters are for atoms at rest. Velocities are for the γ ray of 37.13 keV. The coupling is eQVzz, for the ground level's tabulated quadrupole moment Q of −543 mb (Stone, IAEA, INDC(NDS)-0833, 2021). A site's number counts its element's sites in the structure's order.", "The isomer shift is against InSb, from the density at the nucleus by a straight line that is fitted to the measured shifts of 16 sites. In our tests that line put InSb itself at +0.47 mm/s, and not at zero. How well it ranks similar crystals hasn't been tested.", "Spin–orbit coupling is left out, which can move the gradients at and beside Sb. In our tests it moved some heavy elements' by next to nothing, and Bi's in Bi₂Se₃ by over half.", "The remaining notes are on the crystal's structure and ground state.", "The gap in r²SCAN+rVV10 is typically 20 to 30% too narrow, by our tests."], "structure": {"cell": {"a": 10.705, "b": 8.904, "c": 8.727, "beta": 96.34}, "sites": [["Ba", "4e", 0.0776, 0.2302, 0.0259], ["Ba", "4e", 0.3302, 0.6836, 0.9704], ["Ca", "4e", 0.3755, 0.0986, 0.8452], ["Sb", "4e", 0.128, 0.5638, 0.2428], ["Sb", "4e", 0.3932, 0.0912, 0.205]], "relaxed_in": "r²SCAN+rVV10", "starting_structure": "a calculated one from the Alexandria database"}, "values": {"sites": {"Sb1": {"isomer_shift_mm_per_s": 1.26, "quadrupole_coupling_mm_per_s": 1.37, "Vzz_1e21_V_per_m2": -3.12, "asymmetry": 0.6, "Vzz_axis": "towards a neighbouring Ca"}, "Sb2": {"isomer_shift_mm_per_s": 1.25, "quadrupole_coupling_mm_per_s": -2.25, "Vzz_1e21_V_per_m2": 5.13, "asymmetry": 0.77, "Vzz_axis": "at 69° to its shortest bond (to Ca)"}}, "mean_isomer_shift_mm_per_s": 1.25}, "ground_state": {"method": "r²SCAN+rVV10", "program": "dft", "energy_above_hull_meV_per_atom": 14, "magnetic_order": "none"}, "notes_on_the_results": {"notes": ["By Löwdin's projections, Sb1's valence shell holds 1.54 s and 4.11 p electrons, of which the p orbital along the axis of Vzz holds 1.39 electrons, and the two across it 1.36 each on average; Sb2's valence shell holds 1.57 s and 4.19 p electrons, of which the p orbital along the axis of Vzz holds 1.38 electrons, and the two across it 1.41 each on average. These counts move charge from anions to cations, so they compare only between sites with like neighbours, and to about 0.03 electron. In our tests an imbalance of under 0.2 electron followed the gradient poorly. In a few test crystals an s electron was worth about −19 mm/s of shift, and a p electron +1."]}, "run_times": {"this_property": ["r²SCAN+rVV10 single point with electric field gradients (20 atoms, 54 k-points): 25 s on 16 vCPUs (AMD EPYC).", "r²SCAN+rVV10 single point (20 atoms, 54 k-points): 29 s on 16 vCPUs (AMD EPYC).", "Together these used 14 vCPU-minutes."]}}